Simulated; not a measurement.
{"formula": "Zr2Co3Sn2", "space_group": "R3m", "property": "Mössbauer parameters", "of": {"nucleus": "119Sn"}, "method": {"name": "r²SCAN", "program": "dft", "known_error": "In our tests its isomer shifts missed 27 measured ones by 0.12 mm/s on average, and its splittings were typically a quarter off, and too large for tin(II)."}, "notes": ["The parameters are for atoms at rest. Velocities are for the γ ray of 23.87 keV. The splitting has the sign of eQVzz, for the excited level's tabulated quadrupole moment Q of −132 mb (Stone, IAEA, INDC(NDS)-0833, 2021). A site's number counts its element's sites in the structure's order.", "The hyperfine field rests on the calculated magnetic order, leaves out its orbital and dipolar parts, and isn't given as a value. At Sb in Pd₂MnSb it was 15% too large (Phys. Rev. C 13, OSTI 7362589).", "The isomer shift is against CaSnO₃ or SnO₂, from the density at the nucleus by a straight line that is fitted to the measured shifts of 27 sites. How well it ranks similar crystals hasn't been tested.", "Spin–orbit coupling is left out, which can move the gradients at and beside Sn. In our tests it moved some heavy elements' by next to nothing, and Bi's in Bi₂Se₃ by over half.", "The gradients are those of the magnetic state, whose order, uneven filling of the orbitals or slight distortion can give a site a gradient or an asymmetry that the structure's symmetry forbids.", "The remaining notes are on the crystal's structure and ground state.", "r²SCAN puts the magnetic metals Cr, Fe and Co too low in energy beside many of their compounds, so one that has been made can seem unstable, most of all where that element is among its competing phases.", "r²SCAN can give a metal moments that are too large, or that the real one lacks, and can choose the wrong order."], "caution": "The crystal's structure or ground state is in some doubt; see the notes after the results.", "values": {"sites": {"Sn1": {"isomer_shift_mm_per_s": 1.29, "quadrupole_splitting_mm_per_s": -0.16, "Vzz_1e21_V_per_m2": 1.95, "asymmetry": 0.1, "Vzz_axis": "at 83° to its shortest bond (to Co)", "contact_hyperfine_field_T": null}, "Sn2": {"isomer_shift_mm_per_s": 1.49, "quadrupole_splitting_mm_per_s": 0.1, "Vzz_1e21_V_per_m2": -1.25, "asymmetry": 0.14, "Vzz_axis": "at 50° to its shortest bond (to Co)", "contact_hyperfine_field_T": null}}, "mean_isomer_shift_mm_per_s": 1.39}, "structure": {"cell": {"a": 4.381, "c": 21.365}, "sites": [["Zr", "3a", 0, 0, 0], ["Zr", "3a", 0, 0, 0.4923], ["Co", "3a", 0, 0, 0.1237], ["Co", "3a", 0, 0, 0.619], ["Co", "3a", 0, 0, 0.8722], ["Sn", "3a", 0, 0, 0.2494], ["Sn", "3a", 0, 0, 0.7445]], "relaxed_in": "r²SCAN", "starting_structure": "a calculated one from the Open Quantum Materials Database"}, "ground_state": {"method": "r²SCAN", "program": "dft", "energy_above_hull_meV_per_atom": 16, "magnetic_order": "antiferromagnetic"}, "notes_on_the_results": {"notes": ["At Sn1 the calculation gives a contact hyperfine field of size 0.3 T.", "At Sn2 the calculation gives a contact hyperfine field of size 0.2 T.", "By Löwdin's projections, Sn1's valence shell holds 1.32 s and 3.26 p electrons, of which the p orbital along the axis of Vzz holds 1.07 electrons, and the two across it 1.09 each on average; Sn2's valence shell holds 1.35 s and 3.21 p electrons, of which the p orbital along the axis of Vzz holds 1.08 electrons, and the two across it 1.07 each on average. These counts move charge from anions to cations, so they compare only between sites with like neighbours, and to about 0.03 electron. In our tests an imbalance of under 0.2 electron followed the gradient poorly. In a few test crystals an s electron was worth about +3.6 mm/s of shift, and a p electron −0.4.", "The remaining notes are on the crystal's structure and ground state.", "In its magnetic order, a distortion strains the crystal by up to 0.6% and shifts atoms by up to 0.03 Å, which is averaged out in the structure that is given."]}, "run_times": {"this_property": ["r²SCAN single point with electric field gradients, 2 runs (14 atoms, spin-polarised): 88 s (384 k-points) and 3.8 min (864 k-points) on 16 vCPUs (AMD EPYC).", "r²SCAN single point (14 atoms, 432 k-points, spin-polarised): 2.5 min on 16 vCPUs (AMD EPYC).", "Together these used 2.1 vCPU-hours."]}}